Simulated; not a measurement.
{"formula": "Zr3Cu2", "space_group": "P4/mmm", "property": "magnetic ground state among collinear orders", "method": {"name": "r²SCAN", "program": "dft", "known_error": "On metals with no moment on V to Ni or in an f shell in our tests, it told rightly whether a magnet has a net moment or is an antiferromagnet in 4 of 7, gave moments to 7 of 18 that have no magnetic order, and made weak magnets' moments several times too large. Its competing phases and elements may have used any of our builds. Put on one zero, their energies agreed within 0.13 meV per atom in nine of ten, but about one magnetic run in fifty ended in another state."}, "notes": ["The moments are spins alone, and a site's is that within a sphere whose radius is about 0.4 of its atom's shortest bond.", "A label such as Zr1 counts that element's sites, in the structure's order.", "The polarisation is averaged over about 0.1 eV.", "r²SCAN can give a metal moments that are too large, or that the real one lacks, and can choose the wrong order."], "caution": "Some of these results are doubtful; see the notes after them.", "values": {"magnetic_order": "ferromagnetic", "kind_of_order_is_decided_in_this_method": false, "net_moment_μB_per_formula_unit": 1.3, "magnetisation_T": 0.16, "site_moments_μB": {"Zr1": 0.38, "Zr3": 0.43, "Zr4": 0.06, "Cu1": 0.09, "Cu2": 0.07}, "spin_polarisation_at_fermi_level_percent": 12, "list_of_orders": [{"order": "parallel spins", "energy_meV_per_magnetic_atom": 0}, {"order": "spins opposed in none of the Zr1–Zr1 pairs at 3.25 Å, none of the Zr1–Zr3 pairs at 3.26 Å and all of the Zr3–Zr3 pairs at 11.00 Å", "energy_meV_per_magnetic_atom": 0.7}, {"order": "spins opposed in none of the Zr1–Zr1 pairs at 3.25 Å, half of the Zr1–Zr3 pairs at 3.26 Å and all of the Zr3–Zr3 pairs at 11.00 Å", "energy_meV_per_magnetic_atom": 8.3}]}, "structure": {"cell": {"a": 3.253, "c": 17.517}, "sites": [["Zr", "1a", 0, 0, 0], ["Zr", "1d", 0.5, 0.5, 0.5], ["Zr", "2g", 0, 0, 0.1861], ["Zr", "2g", 0, 0, 0.375], ["Cu", "2h", 0.5, 0.5, 0.0916], ["Cu", "2h", 0.5, 0.5, 0.2817]], "relaxed_in": "r²SCAN", "starting_structure": "a calculated one from the Alexandria database"}, "ground_state": {"method": "r²SCAN", "program": "dft", "energy_above_hull_meV_per_atom": 49}, "notes_on_the_results": {"notes": ["By their coarse meshes of k-points, the list's energies can be several meV off.", "The magnetic order is undecided, since the lowest states are too close to rank with confidence. One of them has opposed spins and no net moment, and the values are for another.", "This is the lowest state found from 15 collinear starts. The list's distances and energies, per magnetic atom, are from rougher runs with fewer k-points, on the structure relaxed from parallel spins. With the full k-points, and relaxed only where that promised a gain, the best other state lies 0.8 meV per magnetic atom higher. The list leaves out further states, from +14.0 up. The atoms that count as magnetic here are half of the Zr."]}}